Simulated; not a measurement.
{"formula": "Ag2Ga2Te3Se", "space_group": "C2", "property": "point defect", "of": {"defect": "Te on Se's site"}, "method": {"name": "r²SCAN+rVV10 supercell at one k-point, searched from several starting structures in PBEsol, corrected for its size, and set against HSE06's band edges", "program": "VASP 6.6.1, with our DFT code for the band edges and the permittivity, and pydefect 0.10.1 for the correction", "known_error": "This sort of defect wasn't checked systematically, but donors' levels deeper than 0.1 eV were 0.4 eV from measured ones on average, and anion vacancies' 0.6 eV; formation energies were 0.5 eV off for Schottky and Frenkel pairs, nearly all in halides, and a like calculation of neutral oxygen vacancies was 0.8 eV off."}, "notes": ["Charges from +2 to −2 were calculated, in a supercell of 48 atoms whose images lie 11.6 Å apart. There, at one mean-value k-point, away from Γ, VASP relaxed 15 defect structures with PBEsol, and then, with r²SCAN+rVV10, the best at each charge that the defect held. A relaxation stops, often at its first step in the second functional, once it is predicted to gain under 4 meV more in the first or 8 meV in the second, and that gain is counted. One that runs out of steps may have up to 50 meV left. The size correction (after Kumagai and Oba) uses a static permittivity of 11.6 to 12.0 by axis.", "An electron that might trap itself beside it wasn't sought. Only the nearest neighbours are listed, so longer bonds may be left out.", "The remaining notes are on the crystal's structure and ground state.", "r²SCAN+rVV10 puts Cu's and Ag's filled d levels too high, so such a compound's gap is typically 0.6 to 1.1 eV too narrow, and can close.", "With spin–orbit coupling a gap in r²SCAN+rVV10 is usually too narrow, so it needn't be nearer the real one than the gap without."], "structure": {"cell": {"a": 13.197, "b": 6.291, "c": 6.198, "beta": 117.02}, "sites": [["Ag", "4c", 0.1179, 0, 0.857], ["Ga", "4c", 0.1218, 0.4778, 0.3822], ["Te", "2a", 0, 0.7118, 0], ["Te", "4c", 0.2499, 0.7345, 0.7341], ["Se", "2b", 0, 0.2663, 0.5]], "relaxed_in": "r²SCAN+rVV10", "starting_structure": "a calculated one from the Open Quantum Materials Database"}, "values": {"host_band_gap_eV": 1.26, "stable_charges": [0], "transition_levels": [], "formation_energy_with_fermi_level_at_valence_band_top_eV": {"0": -0.01}, "formation_energy_with_fermi_level_in_mid_gap_eV": -0.01, "growth_for_these_energies": {"favours_the_defect": "most", "chemical_potentials_from_elements_at_0_K_eV": {"Te": -0.24, "Se": -0.68}, "in_equilibrium_with": ["the phases into which the crystal would decompose, in its place", "solid Ag₂Te from the Materials Project", "solid Ga₂Se₃ from the Materials Project", "solid AgGaTe₂ from the Materials Project"]}}, "ground_state": {"method": "r²SCAN+rVV10", "program": "our DFT code", "energy_above_hull_meV_per_atom": 9, "magnetic_order": "none"}, "notes_on_the_results": {"notes": ["Aligned by the mean electrostatic potential, HSE06's valence-band top lies 0.28 eV below r²SCAN+rVV10's, and its conduction-band bottom 0.23 eV above r²SCAN+rVV10's, whose gap is 0.75 eV with the supercell's settings. These values leave out spin–orbit coupling, which narrows the ground state's gap by 0.14 eV. Unless it is said below, a deep level stays put while those edges move, so its depth changes by that edge's shift.", "The defect is neutral at every Fermi level, with no level in the gap.", "At a charge of 0, it has 2 Ga at 2.60 Å and 2 Ag at 2.75 Å, where Se had 2 Ga at 2.44 Å and 2 Ag at 2.65 Å.", "These energies put the crystal 9 meV per atom above its competing phases of other formulas, which is within the functional's error, so it is taken as level with them, which narrows the chemical potentials' range or fixes them.", "When neutral it costs about nothing, so it mixes freely with the host."]}, "run_times": {"this_property": ["Our DFT code, r²SCAN single point, 2 runs (8 atoms): 12 s (48 k-points) and 27 s (180 k-points) on 4 vCPUs (AMD EPYC).", "Our DFT code, r²SCAN single point with band energies (8 atoms, 120 k-points, bands at 157 k-points): 16 s on 16 vCPUs (AMD EPYC).", "Our DFT code, r²SCAN single point with band energies, 2 runs (8 atoms): 22 s (120 k-points, bands at 5 k-points) and 23 s (75 k-points, bands at 4 k-points) on 4 vCPUs (AMD EPYC).", "Our DFT code, HSE06 single point with band energies (8 atoms, 75 k-points, bands at 1 k-point): 2.2 min on 16 vCPUs (AMD EPYC).", "Our DFT code, HSE06 single point (8 atoms, 75 k-points): 2.1 min on 16 vCPUs (AMD EPYC).", "Our DFT code, r²SCAN DFPT Γ-point phonons, permittivity and Born charges with their ground state (8 atoms, 180 k-points, further k-points of its own for the field's response): 4.6 min on 16 vCPUs (AMD EPYC).", "pydefect, finite-size charge corrections, 12 runs: 2 to 3 s each on 4 vCPUs (AMD EPYC), summing to 33 s.", "Its runs, timed or not, include those on the perfect crystal, and any on an element, but not those behind its hull of competing phases."]}}